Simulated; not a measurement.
{"material": "amorphous Al₇₁Na₂₉ oxide", "family": "silicate glasses and oxynitrides", "design": {"base": "Al", "second": "Na", "second_percent": 29, "third": null, "third_percent": 0, "fourth": null, "fourth_percent": 0, "nitrogen": 0}, "nominal_atomic_percent": {"Al": 32.13, "Na": 13.12, "O": 54.75}, "method": "One cell of this glass, which learned potentials quenched from the melt and DFT then relaxed. One cell's values scatter about the glass's. Springs kept the hot anions from pairing. So fast a quench leaves more disorder than a real glass has, and the composition may really crystallise or unmix. VASP then calculated the cells in r²SCAN+rVV10 at one k-point, without spin. A cell counts as relaxed if no force is over 0.15 eV/Å. A learned potential proposes how the ions follow a strain or a field, and directions in which it slides are pinned. That can leave one cell's modulus a fifth too high. The moduli are Voigt's averages, an upper bound. Neighbours are counted within 1.32 times the cation's usual distance to its three nearest anions, and their means are over the cations. The mean bond length averages each kind of bond's median. The formation energy is from the elements' crystals and molecules, whose runs had their own cutoff and k-meshes, with no correction. The electrons' responses are plain r²SCAN's. The spectrum is of independent electrons on a finer mesh, with the empty bands raised by HSE06's shift. Tauc's line is fitted where α is 30,000 to 200,000 per cm, and no gap is given where it ends well below the cells' lowest transitions. The index is at 633 nm, from ε∞ in a finite field, with that spectrum's dispersion.", "check_against_measurements": {"summary": "Against measurements on dense films and bulk glasses of oxides and oxynitrides, this method's mean error, and its root-mean-square error in a change, were: density 1% low and 5% (45 cases); Young's modulus 18% low and 21% (29 cases); index 1% high and 3% (34 cases); dielectric constant κ 3% low and 37% (76 cases); Tauc gap 13% low and 23% (31 cases, and 1 with no value). Over amorphous materials of all sorts, they were 1% high and 2% for 50 bond lengths, and 1% high and 13% for 53 coordination numbers. No formation energy or thermal conductivity was compared.", "properties": {"density": {"bar": "met", "least_change_taken_as_resolved": "12%"}, "Young's modulus": {"bar": "missed, with an error in a change of 21% (23% among films), against a bar of 11% and 64% for predicting no change", "least_change_taken_as_resolved": "26%"}, "refractive index": {"bar": "missed, with an error in a change of 4.1% among films, against a bar of 3.5% and 19% for predicting no change", "least_change_taken_as_resolved": "7%"}, "dielectric constant κ": {"bar": "missed, with an error in a change of 37% (45% among films), against a bar of 15% and 90% for predicting no change", "least_change_taken_as_resolved": "45%"}, "Tauc gap": {"bar": "missed, with an error in a change of 23%, against a bar of 9% and 39% for predicting no change", "least_change_taken_as_resolved": "26%"}, "mean bond length": {"bar": "missed, with an error in a change of 2.7% among films, against a bar of 2% and 22% for predicting no change", "least_change_taken_as_resolved": "4%"}, "mean coordination number": {"bar": "missed, with an error in a change of 13% (15% among films), against a bar of 10% and 69% for predicting no change", "least_change_taken_as_resolved": "17%"}}}, "atoms_in_the_cell": {"Al": 33, "Na": 13, "O": 56}, "density_g_per_cm3": 2.776, "youngs_modulus_gpa": 111.693, "mean_coordination": 4.63, "mean_bond_length_angstrom": 1.999, "formation_energy_ev_per_atom": -3.008, "static_dielectric_constant": 7.027, "refractive_index": 1.594, "tauc_gap_ev": 5.13, "bulk_modulus_gpa": 81.613, "shear_modulus_gpa": 43.908, "electronic_dielectric_constant": 2.503, "hse06_gap_between_levels_at_gamma_ev": 5.226, "failures": [], "structure_from_the_learned_potential": {"cubic_cell_side_angstrom": 10.768, "positions_angstrom": {"Al": [[6.094, 2.623, 2.238], [7.509, 6.349, 8.195], [1.807, 7.751, 4.76], [0.22, 4.592, 1.747], [9.149, 2.821, 4.824], [0.678, 1.807, 2.89], [7.426, 0.538, 0.148], [4.165, 2.521, 7.242], [4.528, 9.255, 3.168], [0.253, 0.396, 5.676], [3.435, 0.864, 1.559], [9.906, 4.329, 7.355], [1.469, 2.638, 7.166], [10.151, 0.362, 0.192], [6.446, 2.628, 5.492], [5.31, 10.412, 6.116], [1.095, 8.664, 10.142], [7.843, 5.795, 5.163], [9.604, 8.543, 4.512], [4.695, 1.761, 10.226], [1.805, 0.569, 9.401], [2.747, 6.139, 0.592], [10.593, 5.622, 4.55], [8.851, 2.401, 1.461], [4.34, 6.708, 3.352], [2.503, 9.561, 7.073], [8.265, 0.027, 6.444], [8.365, 4.755, 2.383], [9.618, 1.619, 8.484], [4.821, 4.887, 8.981], [8.638, 8.226, 10.45], [7.404, 7.615, 2.617], [5.278, 5.302, 6.261]], "Na": [[4.104, 9.301, 10.345], [1.643, 9.32, 2.233], [9.804, 8.127, 7.622], [4.505, 7.695, 6.419], [7.784, 3.731, 9.907], [2.834, 4.287, 3.996], [10.341, 5.645, 9.875], [5.845, 5.83, 0.698], [2.069, 3.663, 9.935], [6.658, 9.775, 8.509], [3.439, 1.269, 4.662], [7.209, 0.086, 3.675], [2.134, 5.683, 6.933]], "O": [[4.246, 9.663, 7.292], [7.717, 7.908, 8.97], [10.013, 5.536, 2.897], [4.666, 2.174, 1.234], [2.824, 3.074, 6.131], [5.922, 0.516, 10.054], [6.924, 4.008, 1.53], [6.489, 5.349, 9.201], [2.575, 1.66, 8.182], [3.646, 5.868, 2.07], [9.696, 9.912, 5.745], [8.628, 9.98, 0.148], [7.887, 7.294, 0.978], [8.275, 8.84, 3.462], [4.649, 3.031, 8.998], [7.716, 4.028, 5.298], [5.624, 7.875, 2.796], [9.46, 4.079, 0.913], [8.918, 3.141, 8.1], [6.768, 6.325, 6.49], [4.968, 10.286, 4.428], [1.476, 6.027, 4.72], [7.989, 1.529, 5.486], [1.785, 9.668, 8.725], [2.119, 7.977, 6.464], [0.213, 1.29, 9.616], [0.039, 1.567, 7.004], [2.408, 7.803, 0.107], [10.58, 1.557, 4.418], [0.475, 8.554, 3.982], [1.213, 5.299, 0.545], [7.485, 6.006, 3.417], [8.788, 3.122, 3.123], [10.314, 7.911, 9.916], [8.693, 1.697, 10.478], [3.79, 5.297, 10.267], [2.195, 0.958, 2.738], [5.25, 1.342, 6.454], [6.902, 9.77, 6.294], [9.371, 6.833, 5.215], [4.622, 5.841, 4.784], [3.113, 0.928, 10.554], [7.286, 1.323, 1.744], [4.142, 10.066, 1.718], [1.88, 10.65, 5.856], [5.692, 2.466, 3.901], [1.099, 3.461, 2.691], [10.242, 1.285, 1.699], [0.808, 4.096, 7.954], [9.168, 5.823, 7.879], [8.641, 0.228, 8.113], [3.267, 8.121, 3.773], [4.24, 5.74, 7.574], [10.214, 4.169, 5.555], [0.819, 10.113, 0.306], [5.483, 3.652, 6.594]]}}, "structure_relaxed_by_dft": {"cubic_cell_side_angstrom": 10.764, "positions_angstrom": {"Al": [[6.095, 2.629, 2.237], [7.507, 6.353, 8.19], [1.802, 7.752, 4.754], [0.218, 4.598, 1.734], [9.138, 2.822, 4.816], [0.679, 1.813, 2.895], [7.433, 0.536, 0.142], [4.161, 2.515, 7.245], [4.518, 9.245, 3.163], [0.253, 0.405, 5.677], [3.435, 0.867, 1.561], [9.893, 4.327, 7.343], [1.463, 2.633, 7.175], [10.155, 0.363, 0.195], [6.441, 2.629, 5.496], [5.305, 10.403, 6.114], [1.109, 8.658, 10.139], [7.843, 5.794, 5.169], [9.597, 8.551, 4.512], [4.697, 1.755, 10.222], [1.801, 0.565, 9.416], [2.751, 6.124, 0.595], [10.588, 5.623, 4.536], [8.851, 2.407, 1.457], [4.333, 6.698, 3.354], [2.502, 9.555, 7.073], [8.261, 0.031, 6.446], [8.356, 4.764, 2.372], [9.599, 1.626, 8.501], [4.824, 4.88, 8.986], [8.648, 8.216, 10.454], [7.396, 7.609, 2.625], [5.275, 5.296, 6.27]], "Na": [[4.098, 9.291, 10.329], [1.652, 9.323, 2.226], [9.806, 8.127, 7.631], [4.49, 7.676, 6.42], [7.797, 3.748, 9.909], [2.838, 4.28, 3.977], [10.371, 5.627, 9.83], [5.835, 5.835, 0.696], [2.08, 3.653, 9.926], [6.643, 9.758, 8.507], [3.451, 1.283, 4.667], [7.185, 0.089, 3.68], [2.155, 5.638, 6.876]], "O": [[4.247, 9.651, 7.292], [7.724, 7.908, 8.973], [10.006, 5.542, 2.884], [4.676, 2.166, 1.234], [2.818, 3.082, 6.14], [5.923, 0.509, 10.05], [6.92, 4.014, 1.521], [6.488, 5.355, 9.199], [2.573, 1.661, 8.189], [3.626, 5.85, 2.084], [9.691, 9.92, 5.741], [8.639, 9.973, 0.156], [7.883, 7.286, 0.984], [8.256, 8.839, 3.474], [4.65, 3.026, 8.996], [7.708, 4.027, 5.301], [5.617, 7.864, 2.796], [9.454, 4.082, 0.903], [8.906, 3.144, 8.096], [6.764, 6.324, 6.493], [4.956, 10.276, 4.426], [1.475, 6.028, 4.698], [7.983, 1.532, 5.489], [1.795, 9.663, 8.726], [2.12, 7.969, 6.457], [0.212, 1.298, 9.614], [0.031, 1.569, 7.007], [2.42, 7.791, 0.109], [10.573, 1.566, 4.42], [0.472, 8.559, 3.975], [1.214, 5.289, 0.527], [7.482, 6.001, 3.423], [8.78, 3.132, 3.117], [10.322, 7.901, 9.92], [8.694, 1.699, 10.469], [3.803, 5.276, 10.283], [2.196, 0.963, 2.746], [5.241, 1.337, 6.446], [6.9, 9.769, 6.286], [9.369, 6.837, 5.207], [4.612, 5.844, 4.796], [3.114, 0.937, 10.556], [7.289, 1.331, 1.738], [4.125, 10.053, 1.713], [1.881, 10.653, 5.861], [5.693, 2.466, 3.901], [1.088, 3.471, 2.694], [10.245, 1.295, 1.697], [0.798, 4.096, 7.951], [9.164, 5.827, 7.866], [8.635, 0.227, 8.116], [3.263, 8.112, 3.769], [4.237, 5.736, 7.584], [10.2, 4.177, 5.541], [0.839, 10.122, 0.291], [5.478, 3.646, 6.598]]}}, "run_times": ["melt and quench on the learned potential PET-MAD-S 1.6 (with VASP's single points, to correct its pressure), 6 runs (97 to 102 atoms): 6,674 to 14,205 s each on 4 vCPUs (AMD EPYC).", "r²SCAN+rVV10 relaxation in VASP, 6 runs (97 to 102 atoms): 423 to 806 s each on 16 vCPUs (AMD EPYC).", "r²SCAN response to a field in VASP, 4 runs (97 to 102 atoms): 580 to 1,418 s each on 16 vCPUs (AMD EPYC, Intel Xeon).", "r²SCAN+rVV10 force constants in VASP, 4 runs (97 to 102 atoms): 697 to 1,181 s each on 16 vCPUs (AMD EPYC, Intel Xeon).", "r²SCAN+rVV10 elastic constants in VASP, 6 runs (97 to 102 atoms): 1,290 to 1,958 s each on 16 vCPUs (AMD EPYC, Intel Xeon).", "HSE06 levels in VASP, 4 runs (97 to 102 atoms): 115 to 152 s each on 16 vCPUs (AMD EPYC, Intel Xeon).", "r²SCAN optical spectrum in VASP, 4 runs (97 to 102 atoms): 478 to 687 s each on 16 vCPUs (AMD EPYC)."]}